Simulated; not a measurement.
{"formula": "Y3Fe2", "space_group": "P4/mbm", "property": "relaxed structure and formation energy", "method": {"name": "r²SCAN", "program": "dft", "known_error": "On magnetic metals in our tests, it missed measured formation enthalpies by 0.08 eV per atom and volumes by 2% on average. Its competing phases and elements may have used any of our builds. Put on one zero, their energies agreed within 0.13 meV per atom in nine of ten, but about one magnetic run in fifty ended in another state."}, "notes": ["A learned potential took the relaxation's first steps, and DFT finished it. No distortion of lower symmetry was looked for, except any that an order of spins or orbitals brings, so the crystal may be unstable against one.", "The hull is built from a list of measured and predicted phases of these elements, in the same method. Most of those were relaxed by a learned potential and then loosely by DFT, which in a few left the potential's cell as it was.", "In our tests the cohesive energies of 22 transition metals missed by 0.4 eV per atom on average, and a compound carries its elements' errors in proportion.", "The states at the Fermi level are averaged over about 0.1 eV.", "A label such as Y1 counts that element's sites, in the structure's order.", "The formation energy is relative to hcp Y (ferromagnetic in r²SCAN, unlike the real metal; the moments lower that metal by about 40 meV per Y atom) and ferromagnetic bcc Fe.", "r²SCAN puts the magnetic metals Cr, Fe and Co too low in energy beside many of their compounds, so one that has been made can seem unstable, most of all where that element is among its competing phases. In our tests, the formation energies of CoSb, Co₂P, Zr₂Co, HfCo₂, FeGe, FeSi and Cr₃Si lay about 0.1 to 0.2 eV per atom above measured ones, but those of Pt's alloys with Cr or Fe (CrPt₃, FePt, FePt₃ and Fe₃Pt) lay about as far below.", "r²SCAN can give a metal moments that are too large, or that the real one lacks, and can choose the wrong order."], "values": {"formation_energy_eV_per_atom": 0.153, "energy_above_hull_meV_per_atom": 162, "cohesive_energy_eV_per_atom": 4.18, "band_gap_eV": 0.0, "states_at_fermi_level_per_eV_per_atom": 1.04, "unenhanced_sommerfeld_coefficient_mJ_per_K2_per_mol_of_atoms": 2.46, "density_g_per_cm3": 5.24, "volume_Å3_per_atom": 23.97, "magnetic_order": "ferromagnetic", "kind_of_order_is_decided_in_this_method": true, "net_moment_μB_per_formula_unit": 3.09, "dimensions_of_bonding": 3, "is_polar": false, "nearest_neighbours_Å": {"Fe–Fe": 2.34, "Y–Fe": 3.01}, "neighbours": {"Y1": "4 Fe at 3.11 Å and 8 Y at 3.49 Å [distorted cuboctahedron]", "Y2": "6 Fe (4 at 3.01 and 2 at 3.13 Å) and 4 Y at 3.49 Å", "Fe": "1 Fe at 2.34 Å and 8 Y (4 at 3.01, 2 at 3.11 and 2 at 3.13 Å)"}, "lowest_mixture_of_other_formulas": [{"formula": "Y6Fe23", "space_group": "Fm-3m", "share_of_atoms": 0.504, "formation_energy_eV_per_atom": -0.017, "structure_is_from": "the Materials Project"}, {"formula": "Y", "share_of_atoms": 0.496}], "energy_above_that_mixture_meV_per_atom": 162}, "structure": {"cell": {"a": 7.65, "c": 4.095}, "sites": [["Y", "2a", 0, 0, 0], ["Y", "4h", 0.1735, 0.6735, 0.5], ["Fe", "4g", 0.3918, 0.8918, 0]], "relaxed_in": "r²SCAN", "before_relaxation": {"source": "a calculated one from the Alexandria database", "space_group": "P4/mbm", "cell": {"a": 7.315, "c": 4.287}, "sites": [["Y", "2a", 0, 0, 0], ["Y", "4h", 0.1735, 0.6735, 0.5], ["Fe", "4g", 0.3941, 0.8941, 0]]}}, "notes_on_the_results": {"notes": ["Another structure of this formula, one built by analogy in space group Pnnm, lies 43 meV per atom below the crystal. That structure has a formation energy of 0.110 eV per atom and 24.4 Å³ per atom, and is listed with 20 atoms in its primitive cell. On its own mesh of k-points, that structure's gap is zero in r²SCAN."]}, "run_times": {"relaxation_and_ground_state": ["The learned potential PET-OMat, first guess at the structure, which DFT may not use (10 atoms): 8 s on 4 vCPUs (Intel Xeon).", "r²SCAN single point, 2 runs (10 atoms, spin-polarised): 27 s (48 k-points) and 55 s (180 k-points, light settings) on 4 vCPUs (Intel Xeon).", "r²SCAN relaxation, 7 runs (spin-polarised): from 21 s (20 atoms, 96 k-points, 2 steps) to 1.7 min (20 atoms, 96 k-points, 8 steps) on 16 vCPUs, summing to 7.1 min.", "r²SCAN single point, 7 runs: from 13 s (10 atoms, 180 k-points, light settings) to 2.0 min (10 atoms, 180 k-points, spin-polarised, light settings) on 4 vCPUs (Intel Xeon), summing to 5.1 min.", "r²SCAN single point, 14 runs (spin-polarised): from 8 s (20 atoms, 96 k-points, light settings) to 1.7 min (40 atoms, 128 k-points) on 16 vCPUs, summing to 6.9 min.", "r²SCAN single point with band energies (10 atoms, 512 k-points, bands at 109 k-points, spin-polarised): 19 s on 16 vCPUs (AMD EPYC).", "Together these used 4.3 vCPU-hours."]}}